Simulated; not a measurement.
{"formula": "Zn2SnO4", "space_group": "Cmmm", "property": "point defect", "of": {"defect": "Ni on Sn's site"}, "method": {"name": "r²SCAN supercell at one k-point, searched from several starting structures in PBEsol, corrected for its size, and set against HSE06's band edges", "program": "VASP 6.6.1, with our DFT code for the band edges and the permittivity, and pydefect 0.10.1 for the correction", "known_error": "Twenty-nine levels of Ti to Cu, nearly all in tetrahedral semiconductors, were 0.2 eV from measured ones on average, but both in gaps of over 3.5 eV were 0.8 too high; formation energies were 0.5 eV off for Schottky and Frenkel pairs, nearly all in halides, and a like calculation of neutral oxygen vacancies was 0.8 eV off."}, "notes": ["Charges from 0 to −4 were calculated, in a supercell of 63 atoms whose images lie 9.5 Å apart. There, at one mean-value k-point, away from Γ, VASP relaxed 26 defect structures with PBEsol, and then, with r²SCAN, the best at each charge that the defect held. A relaxation stops, often at its first step in the second functional, once it is predicted to gain under 4 meV more in the first or 8 meV in the second, and that gain is counted. One that runs out of steps may have up to 50 meV left. The size correction (after Kumagai and Oba) uses a static permittivity of 9 to 41 by axis.", "The remaining notes are on the crystal's structure and ground state.", "The gap of an oxide of Zn, Cd, In or tetravalent Sn in r²SCAN is often half the real one."], "caution": "Some of these results are doubtful; see the notes after them.", "structure": {"cell": {"a": 5.701, "b": 8.912, "c": 3.222}, "sites": [["Zn", "4i", 0, 0.163, 0], ["Sn", "2c", 0.5, 0, 0.5], ["O", "4g", 0.2533, 0, 0], ["O", "4j", 0, 0.2759, 0.5]], "relaxed_in": "r²SCAN", "starting_structure": "a guess, made by putting other elements into another crystal's structure, and relaxing or resizing it with learned potentials"}, "values": {"host_band_gap_eV": 2.48, "stable_charges": [0, -1, -2], "further_charges_may_be_stable": true, "transition_levels": [{"charges": "0/-1", "above_valence_band_eV": 1.31, "below_conduction_band_eV": 1.17}, {"charges": "-1/-2", "above_valence_band_eV": 2.27, "below_conduction_band_eV": 0.21}], "formation_energy_with_fermi_level_at_valence_band_top_eV": {"0": 1.91, "-1": 3.22, "-2": 5.49}, "formation_energy_with_fermi_level_in_mid_gap_eV": 1.91, "growth_for_these_energies": {"favours_the_defect": "most", "chemical_potentials_from_elements_at_0_K_eV": {"Ni": -1.34, "Sn": -3.41}, "in_equilibrium_with": ["the phases into which the crystal would decompose, in its place", "O₂ gas at 1000 K and 1 bar", "solid SnO₂ from the Materials Project", "solid ZnO from the Materials Project", "solid ZnNiSnO₄ (structure by analogy)"]}, "unpaired_electrons": {"0": 2, "-1": null, "-2": 2}, "capture_of_a_carrier": {"charge_before": -1, "captures": "hole", "zero_phonon_line_eV": 1.31, "relaxation_energy_eV": 0.46, "mean_phonon_energy_meV": 53, "huang_rhys_factor": 8.7, "classical_barrier_to_nonradiative_capture_eV": 0.39, "emission_peak_if_radiative_eV": 0.85, "emission_width_at_300_K_eV": 0.42}}, "ground_state": {"method": "r²SCAN", "program": "our DFT code", "energy_above_hull_meV_per_atom": 51, "magnetic_order": "none"}, "notes_on_the_results": {"notes": ["Aligned by the mean electrostatic potential, HSE06's valence-band top lies 0.89 eV below r²SCAN's, and its conduction-band bottom 0.27 eV above r²SCAN's, whose gap is 1.33 eV with the supercell's settings. These values leave out spin–orbit coupling, which hardly changes the ground state's gap. Unless it is said below, a deep level stays put while those edges move, so its depth changes by that edge's shift.", "At a charge of −2, with two unpaired electrons and 86% of the atoms' spin on one Ni, it has 6 O at 1.97 to 2.19 Å, where Sn had 6 O at 2.00 to 2.14 Å. At a charge of −1, with three unpaired electrons and 66% of the atoms' spin on one Ni, it has 6 O at 1.89 to 2.14 Å, where Sn had 6 O at 2.00 to 2.14 Å. At a charge of 0, with two unpaired electrons and 56% of the atoms' spin on one Ni, it has 6 O at 1.82 to 2.08 Å, where Sn had 6 O at 2.00 to 2.14 Å.", "These energies put the crystal 51 meV per atom above its competing phases of other formulas, so it is taken as level with them, which narrows the chemical potentials' range or fixes them.", "At a charge of −1 the defect can capture a hole from the valence-band top, which frees 1.31 eV. The atoms then move, by 0.9 amu^½ Å in mass-weighted distance, and give 0.46 eV to phonons, so the emission peaks at 0.85 eV. Of that relaxation, 0.30 eV is the correction for the cell's size, mostly for the ions' polarisation beyond it. The motion and its forces are only those within the cell. By the forces that set off that motion, the phonons' mean energy is 53 meV, and so the Huang–Rhys factor is 8.7. That makes the band 0.37 eV wide at half its height in the cold, and 0.42 eV at 300 K. The two states' parabolas cross 0.39 eV up, which is the classical barrier to capture without light. Any error in HSE06's gap passes into these energies. Stiff modes rule the phonons' mean energy, so the Huang–Rhys factor is a lower bound. This isn't the light of a transition within Ni's own d or f shells, which wasn't calculated. The hole is taken from its band's edge, though by this method it first traps itself in this crystal, by 0.55 eV, which would lower the zero-phonon line by as much. In our tests in GaN, this method's emission peaks were 0.15 to 0.9 eV too low.", "Where Ni has a partly filled d or f shell, its levels are less sure, since r²SCAN misplaces such a shell. The spin isn't settled, since with one unpaired electron the charge of −1 lies only about 0.01 eV higher than with three. No run was made at a positive charge, since the search stops where PBEsol shows no level of the defect's own for more holes, so such a state isn't ruled out. That near the conduction-band bottom, and at so high a charge, (−1/−2) may not lie in the gap at all, given the error of the correction for the cell's size.", "O₂ is taken as no richer than at 1000 K and 1 bar, and all else is at 0 K. No growth is in equilibrium with so unstable a crystal. Its own atoms' chemical potentials are on average 0.05 eV higher than those that are used, and one element's may be many times that, which would shift the formation energies, but not the levels.", "The level (−1/−2) lies inside r²SCAN's own conduction band, and would leave the gap if it moved with that edge to HSE06's. Only the nearest neighbours are listed, so longer bonds may be left out. HSE06 often makes so wide a gap too narrow, by a few tenths of an eV or, in the widest, by over 2 eV, so levels may lie further from one edge or both than is given, and one just inside the true gap may be missed. The edges' error also passes into the formation energies of charged states, and of those with a shallow or localised carrier.", "The remaining notes are on the crystal's structure and ground state.", "Another structure of this formula, one from the Materials Project in space group Imma, lies 32 meV per atom below the crystal."]}, "run_times": {"this_property": ["Our DFT code, r²SCAN single point (7 atoms, 120 k-points): 4 s on 4 vCPUs (AMD EPYC).", "Our DFT code, HSE06 single point with band energies (7 atoms, 225 k-points, bands at 3 k-points): 39 s on 16 vCPUs (AMD EPYC).", "Our DFT code, r²SCAN single point with band energies (7 atoms, 250 k-points, bands at 4 k-points): 6 s on 4 vCPUs (AMD EPYC).", "Our DFT code, r²SCAN DFPT Γ-point phonons, permittivity and Born charges with their ground state (7 atoms, 288 k-points, further k-points of its own for the field's response): 37 s on 16 vCPUs (AMD EPYC).", "pydefect, finite-size charge corrections, 27 runs: 2 to 3 s each on 4 vCPUs (AMD EPYC), summing to 73 s.", "Its runs, timed or not, include those on the perfect crystal, and any on an element, but not those behind its hull of competing phases."]}}